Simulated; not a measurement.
{"formula": "RaSrCo2O6", "space_group": "Amm2", "property": "effective masses", "method": {"name": "r²SCAN+U without spin–orbit coupling or phonons, as the bare bands' conductivity masses, averaged over each edge's carriers at 300 K", "program": "The DFT code and BoltzTraP2 26.3.1", "known_error": "We have no test on magnets or on bands as narrow as its electrons', whose masses depend strongly on the functional and the U, and whose real carriers often hop as small polarons."}, "notes": ["A carrier's mass is the harmonic mean over directions.", "The distance to the next band is the least at one k-point, among the states within 0.1 eV of the edge.", "Spin–orbit coupling on its heavy atoms can change the masses markedly.", "The moments are held in their order, which a real crystal may have lost at 300 K. Another order, even of nearly the same energy, can halve or double a heavy mass.", "Values are capped at 50 mₑ. A heavier mass is only rough, and the interpolation's noise can make it far too light.", "These masses can depend strongly on the U, and with the same U two codes differed by a quarter in one of our tests. Real carriers in such a crystal may hop as small polarons, which are left out.", "The remaining notes are on the crystal's structure and ground state.", "One compound that might be among its lowest competing phases, Ra₈Co₇O₂₁ (structure by analogy, space group Fdd2, with 72 atoms in its primitive cell), went uncalculated, so the energy above the hull may be too low.", "Nearly all the compounds of Ra from which the hull is built are copies of like elements' compounds, so a missing competing phase is likelier than usual.", "In our tests on oxides, the gap in r²SCAN with a U missed measured ones by 0.5 eV on average, and was about as often too wide as too narrow.", "r²SCAN+U can choose the wrong magnetic order, or give one to a crystal that really has none.", "With a U, an order of the d orbitals can distort a crystal far more than it really does."], "caution": "Some of these results are doubtful; see the notes after them.", "structure": {"cell": {"a": 4.752, "b": 5.643, "c": 9.755}, "sites": [["Ra", "2a", 0, 0, 0], ["Sr", "2b", 0.5, 0, 0.3338], ["Co", "4c", 0.2494, 0, 0.6657], ["O", "2a", 0, 0, 0.5147], ["O", "2b", 0.5, 0, 0.8149], ["O", "4d", 0, 0.2217, 0.7406], ["O", "4e", 0.5, 0.2209, 0.5919]], "relaxed_in": "r²SCAN+U (U = 2.3 eV on Co)", "starting_structure": "a guess, made by putting other elements into another crystal's structure, with its cell estimated from like compounds, by learned potentials and a fit to DFT's volumes"}, "values": {"electron_mass_mₑ": 19, "electron_masses_by_direction_mₑ": {"along a": 7.0, "along c": "over 50", "along b": "over 50"}, "electron_density_of_states_mass_mₑ": 19, "effective_density_of_conduction_states_at_300_K_per_cm3": 2.1e+21, "distance_to_the_next_conduction_band_of_its_spin_eV": 0.0, "hole_mass_mₑ": 2.0, "hole_masses_by_direction_mₑ": {"along b": 0.93, "along a": 3.8, "along c": 6.5}, "hole_density_of_states_mass_mₑ": 2.6, "effective_density_of_valence_states_at_300_K_per_cm3": 1e+20, "distance_to_the_next_valence_band_of_its_spin_eV": 0.29}, "ground_state": {"method": "r²SCAN+U", "program": "dft", "energy_above_hull_meV_per_atom": 38, "magnetic_order": "antiferromagnetic", "kind_of_order_is_decided_in_this_method": false}, "notes_on_the_results": {"notes": ["Electrons: 6.95 mₑ along a, 94 along c and 220 along b, with a harmonic mean of 18.9. Their density-of-states mass, with all bands and valleys, is 19.3 mₑ. At the edge's own wavevector, the next band of its spin lies 0.03 eV higher. Among the states within 0.1 eV of the edge, that vertical distance falls to zero.", "The gap of these bands, 1.33 eV, is well under HSE06's, 2.64, but HSE06 can overstate the gaps of such compounds, so either may be the nearer.", "The magnetic cell is twice as large as the crystal's primitive cell. That folds the bands, so the next band can be the same one, brought from another wavevector.", "The remaining notes are on the crystal's structure and ground state.", "The crystal's structure is within 0.1 Å of space group P-6m2.", "The crystal's relaxation began in space group P-6m2 with 10 atoms in the primitive cell, and didn't keep that symmetry.", "The magnetic order is undecided, since the lowest states are too close to rank with confidence.", "The gap depends on the order: in r²SCAN+U and on the same k-points, another state, with a net moment of 2.0 μB per formula unit, has a gap that is 0.10 eV narrower."]}, "run_times": {"this_property": ["r²SCAN+U single point with band energies, 5 runs (20 atoms, 192 k-points, spin-polarised): from 2.7 min (bands at 56 k-points) to 5.7 min (bands at 320 k-points) on 16 vCPUs (Intel Xeon), summing to 20 min.", "BoltzTraP2, band interpolation and Boltzmann transport (20 atoms, 14 bands, 548 irreducible k-points): 10 s on 4 vCPUs (AMD EPYC).", "Together these used 5.4 vCPU-hours."]}}